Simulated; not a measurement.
{"material": "amorphous SiO₂/largely crystalline HfO₂ with an oxide layer of 50% Dy and 50% Zr, at 3.6×10¹⁴ cations/cm²", "family": "thinner and thicker dipole layers between amorphous silica and largely crystalline hafnia", "design": {"dopant": "Dy", "codopant": "Zr", "share": 50, "cations": 4}, "added_cations_1e14_per_cm2": {"Dy": 1.81, "Zr": 1.81}, "method": "Learned potentials made this structure. NEP89 quenched the two films, and PET-MAD relaxed them, and then, with every mass set to 25 u, melted the middle of the stack at 5000 K, held it at 3200 K for 4.5 ps, cooled it to 1400 K in 9 ps and then to 100 K, and relaxed it. r²SCAN in our DFT code at 500 eV (PAW, Γ point, dipole correction) then relaxed it for up to 12 steps, towards 0.12 eV/Å. Atoms tagged 0 stayed where the potentials put them, and those tagged 2 moved as one body. The undoped stacks' and crystalline oxides' values were calculated beforehand in our DFT code, with the same PAW files. A threshold shift is the vacuum step of a blank, which is the same stack with a layer of HfO₂, less this stack's. The learned potential is poor for open 4f shells, so it melted Y in place of Dy, and only the DFT relaxation tells the two apart. There Dy is trivalent, with its 4f electrons held in the core, so their levels are left out of the gap. The blank's layer has as many cations as this one. What HSE06 adds to the blank is taken from a blank with eight. No cell was tested for whether bonds still join the silica to the hafnia.", "check_against_measurements": "At this dose the method failed its check. With La, Al and Y, mean shifts from the blank were 0.165 V off, where predicting no shift gives 0.166, though the three came out in the measured order. From the stack with no layer, which wasn't the check's zero, they were 0.05 V off. The measured values were interpolated or scaled from other doses, and the other elements and quantities are unchecked at this one. Measured with Dy alone, in other stacks: about −0.25 V from a 1 nm cap, of which an unknown share reached the interface (Van Elshocht et al., Journal of Vacuum Science and Technology B 27, 209, 2009). No measured shift was compared for Zr.", "limits": "There is no silicon channel, gate metal or fixed charge, and the layer was put at the interface by hand. The potentials have no explicit long-range electrostatics. PET-MAD's energies favour large dipoles more than r²SCAN's do, so it probably exaggerates differences between layers. The slab's free faces can set its gap. The melt's height is fixed by an assumed volume for each oxide, which the added thickness mostly repeats.", "note": "This is one small glass. Its step scatters from glass to glass by 0.6 to 1.2 V, depending on the layer, so only the mean of many is a prediction. A state's shares are as our DFT code divides it among the atoms, and another division would give other shares.", "caution": "Some of these results are doubtful; see the notes after them.", "zero_of_the_shifts": "The blank only adds HfO₂ to HfO₂, which should shift nothing, yet its vacuum step lies 0.21 ± 0.05 V from that of the stack with no layer, for an unknown cause. So the zero of these shifts is unsure by about that much, and those from the blank were mostly more negative than the measured ones. This layer's mean shift is negative from the blank and positive from the stack with no layer, so the calculation doesn't show which way it moves a threshold.", "threshold_shift_of_all_cells_V": {"mean": -0.064, "standard_error": 0.065, "cells": 128, "mean_from_the_stack_with_no_layer": 0.15}, "r2SCAN": {"vacuum_step_hafnia_less_silica_eV": -1.162, "slab_gap_eV": 4.478, "highest_filled_state_shares": {"O": 0.96, "Si": 0.0, "Hf": 0.04, "Zr": 0.0, "Dy": 0.0}, "lowest_empty_state_shares": {"O": 0.41, "Si": 0.0, "Hf": 0.53, "Zr": 0.04, "Dy": 0.01}, "threshold_shift_V": -0.229, "largest_force_left_eV_per_angstrom": 0.062, "dopants": {"Dy": {"effective_coordination_number": 5.12, "oxygen_bond_angstrom": 2.226, "share_of_its_oxygens_on_Si": 0.5, "share_of_its_oxygens_on_Hf": 0.5}, "Zr": {"effective_coordination_number": 5.55, "oxygen_bond_angstrom": 2.093, "share_of_its_oxygens_on_Si": 0.33, "share_of_its_oxygens_on_Hf": 0.92}}, "Si_O_Si_bridges": 41, "oxygens_on_one_Si": 14, "O_O_bonds": 0}, "structure_from_the_learned_potentials": {"cell_angstrom": [10.5, 10.5, 28.0], "elements": "O O O O O O O O O O Si O O Si O Si O Si Si Si O O Si O Si Si O O O O O O O O O Si Si Si Si O O O O Si Si Si Si O O O O O O Si O Si Si Si O Si Si O O O Si O O O O O O O O O Hf O O Hf O O O O Hf Hf O Hf Hf O O O O O O O Hf Hf Hf O O O Hf O O O O Hf O O O O O Hf Hf O O O O Hf O O O Hf Hf O O Hf Hf O O O Hf O Hf O O Hf Hf O Hf O Hf O O O O Zr O Dy Dy O Zr O O O O", "tags": "11111101011001100110110011000111111010000000110010101101010001010100000021221212222211112112111112211221111222121222221121212211222221111121221111111111111", "positions_angstrom": [[10.46, 5.097, 16.019], [4.256, 7.641, 13.219], [9.28, 9.996, 10.696], [1.233, 0.497, 10.096], [10.071, 5.018, 10.946], [5.858, 9.452, 12.996], [4.453, 9.65, 6.83], [7.997, 7.974, 17.089], [8.537, 1.467, 6.382], [8.438, 7.002, 10.799], [8.697, 1.846, 15.366], [7.376, 3.233, 5.069], [0.946, 4.693, 7.071], [2.972, 2.611, 16.73], [5.745, 0.208, 10.702], [6.876, 3.673, 8.992], [5.668, 2.308, 6.594], [6.089, 0.413, 12.266], [1.384, 2.103, 10.438], [7.638, 4.477, 6.11], [7.561, 4.654, 10.064], [6.977, 2.118, 9.472], [7.037, 1.801, 5.854], [3.736, 7.984, 8.889], [10.349, 2.008, 13.006], [10.375, 10.275, 9.566], [4.227, 7.091, 6.483], [0.634, 2.072, 6.662], [2.06, 8.692, 6.964], [1.099, 7.049, 11.925], [7.68, 0.672, 12.429], [2.567, 8.37, 15.743], [8.672, 8.724, 12.861], [0.047, 2.404, 11.432], [9.312, 6.194, 13.143], [10.15, 5.696, 7.094], [8.301, 7.217, 12.417], [1.544, 3.213, 7.4], [5.978, 0.838, 9.241], [6.539, 0.26, 5.477], [0.088, 8.867, 8.796], [5.784, 6.479, 8.459], [7.687, 3.846, 7.608], [4.573, 2.698, 7.72], [5.585, 7.945, 12.372], [4.763, 6.984, 9.679], [0.469, 8.68, 7.214], [9.09, 5.178, 5.969], [5.564, 7.948, 10.766], [5.279, 3.87, 8.634], [4.012, 5.931, 10.62], [10.352, 9.984, 6.438], [2.619, 2.239, 11.49], [8.947, 10.17, 12.24], [9.738, 0.863, 8.569], [0.125, 5.817, 12.243], [5.798, 6.813, 6.852], [8.878, 5.617, 10.044], [4.536, 1.378, 8.676], [9.944, 0.983, 6.968], [3.575, 8.362, 7.3], [6.774, 6.965, 12.884], [6.461, 5.6, 6.023], [8.084, 5.433, 17.201], [6.073, 9.755, 6.693], [5.052, 1.363, 13.032], [9.519, 5.755, 8.588], [6.605, 8.215, 6.542], [3.15, 3.108, 7.059], [6.627, 10.364, 8.109], [1.504, 2.949, 8.988], [10.481, 7.232, 6.697], [4.71, 1.383, 21.114], [2.76, 5.72, 14.897], [1.208, 8.104, 22.503], [1.206, 9.358, 20.92], [1.108, 4.788, 13.029], [6.457, 5.52, 21.403], [3.315, 2.757, 15.127], [1.21, 6.632, 21.116], [6.456, 4.145, 22.873], [8.204, 9.36, 20.921], [9.958, 5.521, 21.403], [4.71, 2.852, 22.505], [1.705, 1.68, 16.979], [1.154, 4.617, 18.747], [0.932, 9.592, 15.326], [9.86, 5.417, 19.239], [8.208, 6.635, 21.113], [6.316, 8.102, 18.963], [8.958, 2.707, 16.755], [1.211, 4.107, 20.923], [6.32, 0.156, 19.247], [4.3, 2.442, 17.647], [3.192, 6.63, 16.712], [1.404, 8.768, 18.888], [10.302, 1.194, 17.673], [2.96, 1.705, 22.931], [2.958, 4.146, 22.882], [9.896, 0.692, 15.606], [6.437, 1.193, 17.378], [9.953, 1.706, 22.931], [2.96, 6.956, 22.931], [6.498, 5.326, 19.263], [10.329, 8.019, 15.43], [6.454, 6.688, 17.568], [1.157, 2.374, 13.89], [6.457, 9.396, 22.879], [8.208, 1.388, 21.105], [4.708, 6.635, 21.112], [2.895, 10.316, 19.309], [9.956, 0.27, 21.404], [4.899, 4.08, 18.818], [6.457, 6.954, 22.93], [9.958, 6.956, 22.929], [4.714, 9.359, 20.918], [4.705, 4.108, 20.922], [2.958, 0.27, 21.403], [1.304, 6.586, 17.775], [6.681, 2.902, 18.474], [1.207, 1.383, 21.12], [4.643, 9.395, 18.787], [4.71, 8.104, 22.503], [8.243, 0.304, 17.606], [2.958, 9.397, 22.872], [8.208, 2.854, 22.499], [3.094, 1.673, 13.387], [7.134, 1.433, 15.461], [8.208, 4.112, 20.917], [6.462, 1.703, 22.928], [8.207, 8.105, 22.504], [9.956, 4.148, 22.875], [6.46, 0.268, 21.403], [3.045, 4.993, 19.347], [10.352, 2.995, 18.722], [8.438, 3.997, 18.553], [8.224, 9.199, 18.784], [9.936, 8.065, 18.742], [1.208, 2.856, 22.508], [3.273, 7.913, 18.474], [2.959, 5.518, 21.408], [9.953, 9.397, 22.876], [10.018, 0.081, 19.341], [9.112, 2.574, 13.931], [4.79, 5.356, 17.309], [9.771, 6.84, 16.952], [10.214, 0.346, 13.014], [2.924, 6.134, 12.476], [4.42, 9.217, 15.014], [4.996, 10.319, 16.943], [1.356, 4.299, 15.008], [0.903, 9.827, 17.281], [5.057, 7.584, 16.321], [2.605, 10.443, 14.16], [2.289, 4.112, 17.028]]}, "structure_after_r2SCAN": {"cell_angstrom": [10.5, 10.5, 28.0], "elements": "O O O O O O O O O O Si O O Si O Si O Si Si Si O O Si O Si Si O O O O O O O O O Si Si Si Si O O O O Si Si Si Si O O O O O O Si O Si Si Si O Si Si O O O Si O O O O O O O O O Hf O O Hf O O O O Hf Hf O Hf Hf O O O O O O O Hf Hf Hf O O O Hf O O O O Hf O O O O O Hf Hf O O O O Hf O O O Hf Hf O O Hf Hf O O O Hf O Hf O O Hf Hf O Hf O Hf O O O O Zr O Dy Dy O Zr O O O O", "tags": "11111101011001100110110011000111111010000000110010101101010001010100000021221212222211112112111112211221111222121222221121212211222221111121221111111111111", "positions_angstrom": [[10.899, 4.861, 16.268], [4.318, 7.669, 13.103], [9.323, 9.95, 10.668], [1.293, 0.456, 10.032], [10.097, 4.985, 10.959], [6.028, 9.404, 12.913], [4.453, 9.65, 6.83], [8.35, 7.954, 16.856], [8.537, 1.467, 6.382], [8.508, 6.989, 10.81], [8.937, 1.776, 15.209], [7.376, 3.233, 5.069], [0.946, 4.693, 7.071], [3.344, 2.584, 16.522], [5.814, 0.173, 10.687], [6.876, 3.673, 8.992], [5.668, 2.308, 6.594], [6.249, 0.379, 12.224], [1.482, 2.055, 10.371], [7.638, 4.477, 6.11], [7.577, 4.649, 10.063], [6.973, 2.12, 9.47], [7.037, 1.801, 5.854], [3.736, 7.984, 8.889], [10.539, 1.963, 12.913], [10.402, 10.274, 9.546], [4.227, 7.091, 6.483], [0.634, 2.072, 6.662], [2.06, 8.692, 6.964], [1.108, 7.025, 11.939], [7.827, 0.656, 12.393], [2.85, 8.317, 15.54], [8.78, 8.697, 12.873], [0.186, 2.395, 11.358], [9.346, 6.147, 13.166], [10.15, 5.696, 7.094], [8.373, 7.196, 12.425], [1.544, 3.213, 7.4], [5.978, 0.838, 9.241], [6.539, 0.26, 5.477], [0.088, 8.867, 8.796], [5.784, 6.479, 8.459], [7.687, 3.846, 7.608], [4.573, 2.698, 7.72], [5.671, 7.912, 12.292], [4.776, 6.985, 9.66], [0.469, 8.68, 7.214], [9.09, 5.178, 5.969], [5.651, 7.927, 10.693], [5.279, 3.87, 8.634], [4.043, 5.924, 10.597], [10.352, 9.984, 6.438], [2.775, 2.176, 11.348], [9.07, 10.127, 12.219], [9.738, 0.863, 8.569], [0.156, 5.777, 12.261], [5.798, 6.813, 6.852], [8.907, 5.595, 10.055], [4.536, 1.378, 8.676], [9.944, 0.983, 6.968], [3.575, 8.362, 7.3], [6.839, 6.938, 12.856], [6.461, 5.6, 6.023], [8.393, 5.407, 16.931], [6.073, 9.755, 6.693], [5.245, 1.334, 13.011], [9.519, 5.755, 8.588], [6.605, 8.215, 6.542], [3.15, 3.108, 7.059], [6.627, 10.364, 8.109], [1.504, 2.949, 8.988], [10.481, 7.232, 6.697], [5.057, 1.369, 20.852], [2.969, 5.646, 14.738], [1.555, 8.09, 22.242], [1.552, 9.344, 20.659], [1.138, 4.76, 13.054], [6.804, 5.505, 21.142], [3.584, 2.761, 14.904], [1.557, 6.618, 20.854], [6.803, 4.13, 22.612], [8.551, 9.346, 20.659], [10.304, 5.507, 21.142], [5.056, 2.838, 22.244], [2.012, 1.736, 16.731], [1.471, 4.612, 18.443], [1.201, 9.483, 15.109], [10.174, 5.425, 18.962], [8.554, 6.621, 20.852], [6.652, 8.089, 18.702], [9.201, 2.665, 16.567], [1.558, 4.092, 20.662], [6.654, 0.138, 19.009], [4.681, 2.399, 17.409], [3.527, 6.602, 16.517], [1.744, 8.756, 18.638], [10.624, 1.18, 17.46], [3.306, 1.69, 22.67], [3.304, 4.131, 22.62], [10.162, 0.653, 15.419], [6.738, 1.198, 17.2], [10.3, 1.692, 22.669], [3.306, 6.942, 22.67], [6.819, 5.339, 19.0], [10.672, 7.863, 15.255], [6.784, 6.684, 17.296], [1.37, 2.307, 13.77], [6.804, 9.382, 22.617], [8.555, 1.374, 20.844], [5.055, 6.62, 20.85], [3.234, 10.312, 19.049], [10.302, 0.256, 21.143], [5.23, 4.098, 18.563], [6.803, 6.939, 22.669], [10.304, 6.942, 22.668], [5.061, 9.345, 20.657], [5.052, 4.093, 20.661], [3.304, 0.256, 21.142], [1.658, 6.636, 17.595], [7.004, 2.913, 18.269], [1.554, 1.368, 20.859], [4.972, 9.374, 18.551], [5.056, 8.09, 22.242], [8.566, 0.299, 17.413], [3.305, 9.383, 22.611], [8.554, 2.84, 22.238], [3.28, 1.627, 13.22], [7.387, 1.345, 15.272], [8.555, 4.098, 20.656], [6.809, 1.689, 22.667], [8.554, 8.09, 22.243], [10.303, 4.133, 22.613], [6.807, 0.253, 21.141], [3.378, 5.02, 19.083], [10.673, 2.966, 18.507], [8.774, 3.976, 18.295], [8.543, 9.176, 18.536], [10.269, 8.059, 18.516], [1.554, 2.841, 22.246], [3.632, 7.899, 18.243], [3.305, 5.503, 21.147], [10.3, 9.383, 22.614], [10.388, 0.045, 19.088], [9.32, 2.562, 13.806], [5.154, 5.339, 17.029], [10.089, 6.774, 16.837], [10.392, 0.301, 12.896], [2.967, 6.146, 12.446], [4.667, 9.263, 14.864], [5.288, 10.331, 16.738], [1.635, 4.174, 14.943], [1.246, 9.836, 17.031], [5.36, 7.598, 16.09], [2.815, 10.395, 13.963], [2.767, 4.103, 16.854]]}, "notes_on_the_results": {"known_limit": "Where our DFT code holds a lanthanide's 4f shell in the core, it uses pslibrary's PAW files with an added f projector. That projector was set by agreement with VASP, so a repeat in VASP isn't wholly independent. "}, "run_times": ["melt and quench of 2 cells with the learned potential PET-MAD, 64 runs (155 atoms): 1,913 to 5,503 s each on 4 vCPUs (AMD EPYC, Intel Xeon).", "r²SCAN relaxation in our DFT code, 128 runs (155 atoms): 96 to 713 s each on 16 vCPUs (AMD EPYC, Intel Xeon).", "HSE06 single point in our DFT code, 4 runs (155 atoms): 552 to 812 s each on 16 vCPUs (AMD EPYC)."]}